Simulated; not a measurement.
{"formula": "Ti4Rh3Zn", "space_group": "P4/mmm", "property": "optical response and colour of a metal", "method": {"name": "r²SCAN", "program": "dft", "known_error": "In our tests on 21 metals, its reflectance near 633 nm missed the measured one by 4 percentage points in the median, but by 19 to 28 in copper, TiN and AuAl₂, and in an earlier test by 38 in VN."}, "notes": ["The spectrum is that of independent particles, without local fields or spin–orbit coupling. The free electrons' damping isn't calculated, but taken as 0.1 eV. The transitions between bands are smeared by 0.1 eV, and their lifetimes, which would smooth peaks and dips, are left out.", "A reflectance is a flat surface's at normal incidence, and the colour is that of its mirror reflection in daylight. They and ε are means over polarisations. The film is free-standing and has that mean ε, and the sunlight is AM1.5G. The sphere is far smaller than the wavelength, and a value for a range is a mean over photon energy. The dip is the lowest clear local minimum from 390 to 750 nm, and its place is only rough.", "These are the figures of the magnetic order that is given, and can change much with that order. The plasma energy and colour can be far off if the moments are false.", "The lowest plasmon is taken as the first energy at which ε₁ rises through zero with an ε₂ under 2, or under 5 if that zero is sharp. The strongest peak of energy loss can lie far higher. Over 8 eV ε₁ often grazes zero, so the plasmon can be many eV wide, and another zero could have counted. Its energy hasn't been tested against measurement.", "The remaining notes are on the crystal's structure and ground state.", "r²SCAN can give a metal moments that are too large, or that the real one lacks, and can choose the wrong order."], "values": {"unscreened_plasma_energy_of_free_electrons_eV": 3.77, "least_unscreened_plasma_energy_over_polarisations_eV": 3.44, "polarisation_of_plasmon_and_onset": "across c", "lowest_plasmon_eV": 12.09, "interband_onset_eV": null, "reflectance_percent": {"450 nm": 48, "550 nm": 50, "633 nm": 50, "650 nm": 51}, "permittivity_at_633_nm": {"ε1": 2.3, "ε2": 19}, "dip_in_reflectance": {"wavelength_nm": 470, "reflectance_percent": 48}, "interband_ε2": {"0.5 eV": 57, "0.75 eV": 49, "1 eV": 36, "1.25 eV": 33, "1.5 eV": 29, "2 eV": 19, "3 eV": 18, "5 eV": 12}, "colour_CIELAB": {"L*": 76, "a*": -1, "b*": 2, "C*": 2}, "sunlight_absorbed_by_an_opaque_piece_percent": 42, "daylight_through_a_10_nm_film_percent": 23, "width_of_hyperbolic_range_eV": 0.0, "absorption_of_a_small_sphere_in_water_um2_per_um3": {"400 to 700 nm": 12, "700 to 1350 nm": 5.1}, "mean_interband_ε2_from_800_to_2500_nm": 39}, "structure": {"cell": {"a": 2.938, "c": 13.875}, "sites": [["Ti", "2g", 0, 0, 0.1227], ["Ti", "2g", 0, 0, 0.3673], ["Rh", "1c", 0.5, 0.5, 0], ["Rh", "2h", 0.5, 0.5, 0.2415], ["Zn", "1d", 0.5, 0.5, 0.5]], "relaxed_in": "r²SCAN", "starting_structure": "a calculated one from the Alexandria database"}, "ground_state": {"method": "r²SCAN", "program": "dft", "energy_above_hull_meV_per_atom": 73, "magnetic_order": "antiferromagnetic"}, "notes_on_the_results": {"notes": ["The free electrons' plasma energy is 3.77 eV (3.9 across c and 3.4 along c). The plasmon is given for light polarised across c, where the crystal conducts best. That polarisation's ε₁ first rises through zero at 0.64 eV, but with an ε₂ of 39 that is too damped to count as a plasmon. The lowest zero that is sharp, or has little loss, is the plasmon at 12.09 eV.", "For light polarised across c, the ε₂ of the transitions between bands is already over 1 at 0.3 eV, the lowest energy that is looked at, so no onset is given. A clear window, in which it stays under 1 just above the plasmon, is looked for only where the plasmon lies under 5 eV.", "At 633 nm, by axis, ε is 1.2 + 21i across c and 4.5 + 14i along c. Depending on the polarisation, it reflects 54% across c and 44% along c, a contrast of 10 points.", "The absorption of a small sphere of it in water has no strong, clear peak between 0.5 and 5 eV, but rises to 44 μm² per μm³ by 5 eV. The sphere's plasmon needs ε₁ near −3.5 and a small ε₂.", "From 0.64 eV to 1.38 eV, ε₁ is negative for one polarisation and positive for another, and that is the widest of several such stretches. But to count as hyperbolic it has to be larger in size than ε₂ in both, and no such range is 0.05 eV wide. Within that stretch it comes nearest at 0.76 eV, where ε is 11 + 45i across c and −36 + 67i along c."]}, "run_times": {"this_property": ["r²SCAN single point with independent-particle optics (8 atoms, 864 k-points, 432-point k-mesh for the optics, 129 bands, k·p interpolation between the k-points, spin-polarised): 3.8 min on 4 vCPUs (Intel Xeon)."]}}